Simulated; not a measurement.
{"material": "amorphous C₇₀H₃₀ at 2.425 g/cm³", "nominal_atomic_percent": {"C": 70.0, "H": 30.0}, "how_its_cells_were_made": "Learned potentials (NEPs) cooled 6 melts of about 127 atoms (starting temperature 4000 K) at 8.8 to 140 K/ps, at the stated density. Of several coolings of each, the amorphous one of lowest energy was annealed by the learned potential PET-MAD. The amorphous ones were 5 from NEP89. VASP, in r²SCAN+rVV10 without spin, then relaxed each glass's atoms at 0 K. Springs hindered gas molecules from forming while it was hot. The density is an input. So fast a quench leaves far more dangling bonds than a real film has, and the composition may really crystallise or unmix.", "remarks": ["Some of these results are doubtful; see the notes after them."], "cells": 5, "density": {"method": "It's an input.", "g_per_cm3": 2.43}, "pressure": {"method": "The static pressure at that density, in r²SCAN+rVV10 by our DFT code.", "known_error": "It was within 1.5 GPa of VASP's in 19 films. It depends on the quench, and isn't a prediction of a deposited film's stress.", "caution": "Some of these results are doubtful; see the notes after them.", "gpa": 14.3, "notes_on_the_results": {"caution": ["At this density the quenched network is strongly compressed, so the values below aren't those of a film that is free of stress."]}}, "thermal_conductivity": {"method": "Calculated by the harmonic theory of Allen and Feldman, in r²SCAN+rVV10 without spin, by our plane-wave PAW DFT code. That relaxed each cell's atoms again at its volume, to 0.003 eV/Å, and found its force constants by perturbation theory, at 500 eV and the k-point (¼, ¼, ¼). They were interpolated to 4×4×4 wavevectors. The long-ranged forces of the Born charges are left out in every cell, where the filled and empty levels at that k-point, which may be a defect's, lie within 0.5 eV, and the levels there are smeared by 0.05 eV. A mode's diffusivity sums its couplings to the others by the heat flux, and we gave that sum's delta function a Gaussian's standard deviation of 2.7 to 2.8 meV, which is four spacings of the lower half of the modes. The modes have Bose–Einstein statistics, and the structure is frozen at every temperature. Anharmonicity, the long free paths of sound waves, any electrons' heat and a film's interfaces are left out.", "known_error": "It failed its check, and can read far too low. For 17 films of silicon nitride, silicon and carbon at room temperature, it gave a median 0.7 of the measured value, and 0.4 to 1.0 for eight in ten. It told them apart no better than one constant does. Hydrogenated silicon came out at a third of the measured value, and a bulk diamond-like carbon at under a tenth. Three carbon films read 0.8 to 1.5 at room temperature, and 0.4 to 0.9 at 100 K.", "numerical_tests": "In tests on ten networks' cells, more k-points moved the value at 300 K by 1% or less, and the Born charges' forces by up to 3%. Twice the atoms raised silicon's by 11%. VASP's force constants, with our own sum, agreed within about 1% in one cell.", "cautions": ["Some of these results are doubtful; see the notes after them."], "at_300_k_w_per_m_k": 1.64, "its_standard_error_over_the_cells": 0.03, "by_cell_at_300_k_w_per_m_k": {"1": 1.59, "2": 1.68, "3": 1.59, "4": 1.6, "5": 1.72}, "thermal_diffusivity_at_300_k_mm2_per_s": 0.842, "by_temperature_w_per_m_k": {"100 K": 0.418, "150 K": 0.759, "200 K": 1.09, "250 K": 1.38, "300 K": 1.64, "400 K": 2.02, "500 K": 2.28, "600 K": 2.46}, "notes_on_the_results": {"cautions": ["In cell 2, halving or doubling the Gaussian changes the value at 300 K by 10%.", "In every cell, halving or doubling the Gaussian changes the value at 100 K by 27 to 32%."]}}, "minimum_thermal_conductivity": {"method": "Cahill and Pohl's formula, for comparison, with the speeds of sound from Voigt's averages of VASP's r²SCAN+rVV10 elastic constants. For those a learned potential proposed how the ions follow a strain.", "known_error": "For 17 films, the value at 300 K was a median 0.75 of the measured one, and 0.55 to 1.5 for eight in ten. It told them apart no better than one constant does.", "longitudinal_and_transverse_speeds_km_per_s": [13.2, 7.73], "at_300_k_w_per_m_k": 2.0, "at_high_temperature_w_per_m_k": 4.8}, "thermodynamics": {"method": "Our harmonic sums over the same r²SCAN+rVV10 modes of our DFT code, at constant volume.", "known_error": "They weren't checked against measurements. They leave out anharmonicity, expansion, the glass transition and the configurational entropy.", "heat_capacity_j_per_g_k": {"100 K": 0.109, "150 K": 0.253, "200 K": 0.425, "250 K": 0.612, "300 K": 0.801, "400 K": 1.16, "500 K": 1.46, "600 K": 1.69}, "vibrational_entropy_at_300_k_j_per_k_and_mole_of_atoms": 3.93, "zero_point_energy_mev_per_atom": 218.0}, "vibrations": {"method": "Our sums over the same harmonic r²SCAN+rVV10 modes and Allen–Feldman diffusivities of our DFT code, with the cells pooled. A participation ratio is 1 where all atoms share a mode's energy equally.", "known_error": "They weren't checked against measurements. In four cells of various glasses, VASP's wavenumbers agreed within about 5 cm⁻¹ (root mean square). So small a cell describes the lowest band poorly, and overstates a localised mode's participation ratio.", "columns": ["per cent of the modes", "their mean diffusivity in mm²/s", "per cent of the conductivity at 300 K", "their mean participation ratio at Γ"], "by_wavenumber_per_cm": {"0 to 200": [1.7, 2.518, 17.4, 0.33], "200 to 400": [8.1, 1.111, 32.0, 0.37], "400 to 600": [11.7, 0.817, 25.7, 0.43], "600 to 800": [13.1, 0.655, 15.5, 0.41], "800 to 1000": [11.5, 0.467, 6.0, 0.35], "1000 to 1200": [13.2, 0.281, 2.4, 0.33], "1200 to 1400": [17.6, 0.142, 0.8, 0.26], "1400 to 1600": [10.5, 0.067, 0.1, 0.13], "1600 to 1800": [2.7, 0.025, 0.0, 0.05], "2600 to 2800": [0.1, 0.0, 0.0, 0.01], "2800 to 3000": [0.9, 0.0, 0.0, 0.01], "3000 to 3200": [4.8, 0.002, 0.0, 0.01], "3200 to 3400": [3.9, 0.001, 0.0, 0.01], "3400 to 3600": [0.4, 0.0, 0.0, 0.01]}}, "notes_on_the_results": {"remarks": ["1 of the 6 melts ended with crystallites or stacked layers, and is left out."]}, "run_times": ["r²SCAN+rVV10 relaxation, perturbation theory and Allen–Feldman sums in our DFT code, 5 runs (126 to 127 atoms): 265 to 524 s each on 16 vCPUs (AMD EPYC, Intel Xeon)."]}